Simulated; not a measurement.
{"material": "amorphous Si₀.₉Al₀.₁O₀.₄₃N₁.₀₁ on GaN", "family": "amorphous insulators on GaN and silicon carbide", "design": {"channel": "GaN", "host": "Si", "guest": "Al", "share": 0.1, "nitrogen": 0.7}, "what": "band alignment of amorphous Si₀.₉Al₀.₁O₀.₄₃N₁.₀₁ on GaN(0001)", "method": "The line-up is the mean of 10 stacks in r²SCAN, and the insulator's edges are the median of 6 vibrating cells in dielectric-dependent PBE0. All were quenched with the learned potential PET-MAD. The channel's edges are HSE06's, with spin–orbit coupling. The code is our DFT code, but for the channel's lattice and spin–orbit shift and the permittivity, which are VASP's. The interfaces are abrupt, with no interlayer. A stack has a gap if r²SCAN gives it over 0.3 eV at its one k-point. The others are averaged in, and the barriers are unsound if they are the majority. The optical permittivity is from r²SCAN in VASP.", "check_against_measurements": {"summary": "Barriers for holes were compared with 18 photoemission values from three groups, mostly of simple oxides on GaN. A change of insulator within one group's values was 0.63 eV off, against 1.03 eV for predicting no change, but among the metal oxides alone it was hardly better than predicting no change. Barriers for electrons failed the same check (1.6 eV off, no better than no change), and oxynitrides, the interface's own dipole and the other properties are unchecked.", "properties": {"barrier for holes": {"bar": "missed, with an error in a change of 0.63 eV, where 0.5 was allowed and predicting no change gives 1.03", "least_change_taken_as_resolved": "0.65 eV"}}, "failed": {"barrier for electrons": "an error in a change of 1.63 eV, against a bar of 0.50 and 1.60 for predicting no change"}}, "known_limit": "Against 12 measured cases on GaN and SiC, ten of this method's conduction edges were within about 0.8 eV, as often high as low. MgO's was about 3 eV too low, and that of an oxide of Al and Ti 1.5 eV too high. So a change in the barrier for electrons between insulators was no better than predicting none.", "caveats": ["By our own rule, a cell is partly crystallised if its cations' strongest Bragg peak is over half a perfect crystal's. Glassy ones have 0.15 to 0.4 of it, and some lie between.", "The hybrid's gaps of these glasses can miss those of real films by about 2 eV either way. Silica's is 9.9 eV against a measured 8.9 (Afanas'ev and Stesmans, 2000), and MgO's barriers on GaN are 2.3 eV for holes and 0.1 for electrons, against a measured 1.2 and 2.8 (Supardan and colleagues, 2019)."], "against_photoemission": "This very pair wasn't compared. In the check's Si₃N₄ on GaN, the barrier for holes is 0.53 eV above one group's measured value. Nitrogen moves the valence edge, and this design may miss by another amount.", "percent_of_stacks_with_a_gap": 60.0, "channel_gap_ev": 3.154, "values": {"electron_barrier_ev": 2.451, "hole_barrier_ev": -0.075, "insulator_gap_ev": 5.53, "density_g_cm3": 2.609, "optical_permittivity": 3.268}, "standard_errors_of_sampling": {"electron_barrier_ev": 0.257, "hole_barrier_ev": 0.167, "insulator_gap_ev": 0.247, "density_g_cm3": 0.026, "optical_permittivity": 0.038}, "partly_crystallised_but_counted_with_the_rest": {"stacks": "0 of 10", "cells_of_the_glass": "0 of 6"}, "definitions": "The barrier for holes is the channel's valence edge less the insulator's, and that for electrons is the insulator's conduction edge less the channel's. By our own rule, the glass's valence edge passes over one filled level for every 20 anions, which in oxides usually puts it 0.2 to 0.7 eV under the highest, and with nitrogen can put it further. Its conduction edge passes over up to as many empty levels that are spread over fewer than ten atoms.", "run_times": ["r²SCAN and HSE06 on the channel's crystal in our DFT code (4 atoms): 11 s on 16 vCPUs (Intel Xeon).", "melt, quench and vibrations of the glass with PET-MAD, 6 runs (127 atoms): 2,326 to 2,972 s each on 4 vCPUs (AMD EPYC).", "r²SCAN relaxation of the glass in our DFT code, 6 runs (127 atoms): 97 to 188 s each on 16 vCPUs (AMD EPYC, Intel Xeon).", "levels of the glass in our DFT code, once with HSE06 and twice with dielectric-dependent PBE0, 6 runs (127 atoms): 137 to 743 s each on 16 vCPUs (AMD EPYC, Intel Xeon).", "melt and quench of the insulator on the channel with PET-MAD, 10 runs (314 atoms): 1,447 to 2,770 s each on 16 vCPUs (AMD EPYC).", "r²SCAN relaxation of the stack in our DFT code, 10 runs (404 atoms): 305 to 1,534 s each on 16 vCPUs (AMD EPYC, Intel Xeon)."]}